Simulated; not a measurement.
{"formula": "BiFe(BO3)2", "space_group": "R-3", "property": "magnetic ordering temperature, exchange couplings and magnons", "method": {"name": "r²SCAN+U (U = 2.5 eV on Fe) fit to collinear orders' energies, with a classical Monte Carlo", "program": "The DFT code and UppASD 6.0.2", "known_error": "On oxides and fluorides with a U it was mostly too low, and came within a quarter of the measured ordering temperature for 7 of 9 in our first test but only 1 of 11 in a second, where it gave 0.1 to 2 times the measured one, and it was far too high for a ferromagnetic iodide."}, "notes": ["These values belong to the calculated collinear order, which may well not be the real one, and another order would have others.", "The couplings are from the energies of collinear orders, with the relaxed crystal held. 18 runs were made, in cells of up to 40 atoms. The k-meshes have 24 to 49 points.", "The Curie–Weiss temperature is much rougher than an ordering temperature, and can have the wrong sign where couplings compete.", "A coupling's neighbours are the number of such pairs that an atom of its first site has, on average.", "With the same couplings, quantum spins S would have mean-field and Curie–Weiss temperatures (S + 1)/S times as large as these classical ones.", "With a U the couplings and magnons may still be too strong. Classical spins order too low, which can hide that in the temperature.", "The values leave out spin–orbit coupling.", "The remaining notes are on the crystal's structure and ground state.", "In our tests on oxides, the gap in r²SCAN with a U missed measured ones by 0.5 eV on average, and was about as often too wide as too narrow.", "r²SCAN+U can choose the wrong magnetic order, or give one to a crystal that really has none."], "caution": "Some of these results are doubtful; see the notes after them.", "values": {"neel_temperature_K": null, "mean_field_temperature_K": null, "curie_weiss_temperature_K": -49, "model_keeps_the_order": null, "magnon_bandwidth_meV": null, "mean_spins_with_what_they_induce_μB": {"Fe": 5.0}, "chief_couplings": [{"pair": "Fe–Fe", "distance_Å": 4.87, "neighbours": 6, "spins": "67% opposed", "J_meV": -1.59}, {"pair": "Fe–Fe", "distance_Å": 5.98, "neighbours": 6, "spins": "33% opposed", "J_meV": -0.05}, {"pair": "Fe–Fe", "distance_Å": 7.71, "neighbours": 6, "spins": "opposed", "J_meV": -0.38}, {"pair": "Fe–Fe", "distance_Å": 8.44, "neighbours": 6, "spins": "67% opposed", "J_meV": -0.02}, {"pair": "Fe–Fe", "distance_Å": 9.13, "neighbours": 6, "spins": "33% opposed", "J_meV": -0.09}]}, "structure": {"cell": {"a": 4.875, "c": 15.823}, "sites": [["Bi", "3a", 0, 0, 0], ["Fe", "3b", 0, 0, 0.5], ["B", "6c", 0, 0, 0.2399], ["O", "18f", 0.0331, 0.4069, 0.9089]], "relaxed_in": "r²SCAN+U (U = 2.5 eV on Fe)", "starting_structure": "a calculated one, made by putting other elements into a structure from the Materials Project or the Crystallography Open Database and relaxing it with the learned potential PET-OMat"}, "ground_state": {"method": "r²SCAN+U", "program": "dft", "energy_above_hull_meV_per_atom": 11, "magnetic_order": "antiferromagnetic"}, "notes_on_the_results": {"notes": ["They are fitted to E = −Σ J e·e over pairs of unit vectors, so a positive J favours parallel spins. There are 6 couplings, out to 9.1 Å, which take in those of longer bonds. Of the couplings, 1 is too small to tell from none, and taken as none. The fit misses the energies by 0.03 meV per spin, where those energies span 9.0 meV per spin.", "All of one atom's couplings add up to: Fe +5.24 meV. In such a sum each counts as positive where it favours this order. In the model, parallel spins lie 9.0 meV per spin above this order, with the structure held.", "Cooled in UppASD, the model ends in a spiral or canted state, 0.03 meV per spin below this order. That gain is 1.3% of the cooled state's energy. In that state the Fe–Fe pairs at 4.87 Å that are parallel in this order have a mean cosine of +0.57, and the Fe–Fe pairs at 4.87 Å that are opposed in this order have a mean cosine of −0.89. The gain is under twice what the fit misses its own energies by, so it doesn't show which state is really lower.", "In a classical Monte Carlo (UppASD) the cooled state orders at 8.2 K, against 20 K in mean field. Since that state isn't the collinear order that was calculated, neither of its temperatures is given as a value."]}, "run_times": {"this_property": ["r²SCAN+U single point, 16 runs (spin-polarised): from 7 s (20 atoms, 48 k-points) to 14 s (40 atoms, 24 k-points) on 16 vCPUs (AMD EPYC), summing to 3.0 min.", "r²SCAN+U single point, 2 runs (20 atoms, 49 k-points, spin-polarised): 11 to 13 s each on 4 vCPUs (AMD EPYC).", "UppASD, classical Heisenberg Monte Carlo temperature scan with the model's ground state (2 spins and 30 couplings per cell, supercells of some thousands of spins): 47 s on 16 vCPUs (AMD EPYC).", "Together these used 63 vCPU-minutes."]}}